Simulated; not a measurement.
{"formula": "Rb2NaGdF6", "space_group": "Fm-3m", "property": "Bader charges", "method": {"name": "r²SCAN, with Bader's analysis of the density", "program": "our DFT code", "known_error": "In our tests on over 100 crystals, our DFT code's and VASP's mean charges of an element differed by 0.01 e in the median, and by about 0.3 e at most, in perchlorates, where our DFT code's match a calculation with all the electrons."}, "notes": ["A Bader charge is not an oxidation state: in a salt it's usually smaller, and in an alloy it also counts how the atoms share the space.", "Our own script averages the atoms' charges, and gives any maximum of the density on a bond between two like atoms of a non-metal or metalloid to those atoms.", "The remaining notes are on the crystal's structure and ground state.", "The gap of a halide in r²SCAN is typically 25 to 35% too narrow, by our tests.", "r²SCAN can choose the wrong magnetic order, or give one to a crystal that really has none."], "caution": "The crystal's structure or ground state is in some doubt; see the notes after the results.", "structure": {"cell": {"a": 8.906}, "sites": [["Rb", "8c", 0.25, 0.25, 0.25], ["Na", "4a", 0, 0, 0], ["Gd", "4b", 0.5, 0.5, 0.5], ["F", "24e", 0.2527, 0, 0]], "relaxed_in": "r²SCAN", "starting_structure": "a calculated one from the Open Quantum Materials Database"}, "values": {"mean_charges_e": {"Rb": 0.91, "Na": 0.9, "Gd": 2.28, "F": -0.83}, "mean_basin_volumes_Å3": {"Rb": 26.3, "Na": 7.6, "Gd": 14.2, "F": 17.0}}, "ground_state": {"method": "r²SCAN", "program": "our DFT code", "energy_above_hull_meV_per_atom": 23, "magnetic_order": "ferromagnetic", "kind_of_order_is_decided_in_this_method": false}, "notes_on_the_results": {"notes": ["The remaining notes are on the crystal's structure and ground state.", "The magnetic order is undecided, since the lowest states are too close to rank with confidence."]}, "run_times": {"this_property": ["Our DFT code, r²SCAN single point with Bader charges (10 atoms, 8×8×8 k-mesh, spin-polarised): 47 s on 4 vCPUs (Intel Xeon)."]}}